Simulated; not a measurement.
{"formula": "AgAl11O17", "space_group": "Cmcm", "property": "orbital make-up of the electronic states", "method": {"name": "r²SCAN, with Löwdin's projections of the states", "program": "our DFT code", "known_error": "In our tests on 61 crystals, our DFT code and VASP agreed within 0.05 eV on a centre and 1 point on a share nine times in ten, but another choice of orbitals often changes a share by 10 to 60% of itself, and typically moves a centre by 0.1 eV, or by 0.3 for an early metal's d and 0.7 for a metal's p."}, "notes": ["Our DFT code projects the states on free atoms' orbitals, made orthogonal by Löwdin's method, and our own script averages over energy, so counts and shares are approximate.", "A shell's centre is the mean energy of the middle 80% of its filled states, over all its element's atoms, and its marks are the means around their 10% and 90% points. Its count includes its share of the bonds, so a formally empty shell has one too.", "What a shell has below the lowest energy that is counted, as in the 2s bands of N, O and F, is left out, so its count can be short.", "Energies are from the valence-band top, and states are counted down to −12 eV. A shell may have gaps between its marks, so its centre is a mean and needn't be a level. Weight in a distant band can pull a mark far out, and the centre too.", "The shares of the highest filled and the lowest empty state are means over any states that are degenerate with them. Those within 0.3 eV can differ, since a flatter band nearby can outweigh that state.", "The remaining notes are on the crystal's structure and ground state.", "r²SCAN puts Cu's and Ag's filled d levels too high, so such a compound's gap is typically 0.8 to 1.5 eV too narrow, and can close."], "caution": "Some of these results are doubtful; see the notes after them.", "structure": {"cell": {"a": 5.593, "b": 9.699, "c": 22.574}, "sites": [["Ag", "4c", 0, 0.2796, 0.25], ["Al", "4a", 0, 0, 0], ["Al", "8f", 0, 0.1674, 0.1061], ["Al", "8f", 0, 0.3332, 0.6756], ["Al", "8f", 0, 0.3331, 0.5248], ["Al", "16h", 0.2485, 0.4167, 0.1072], ["O", "4c", 0, 0.675, 0.25], ["O", "8f", 0, 0.0007, 0.1413], ["O", "8f", 0, 0.1572, 0.5502], ["O", "8f", 0, 0.3335, 0.0554], ["O", "8f", 0, 0.4987, 0.1451], ["O", "16h", 0.2352, 0.0792, 0.0496], ["O", "16h", 0.244, 0.2514, 0.1461]], "relaxed_in": "r²SCAN", "starting_structure": "a calculated one from the Materials Project"}, "values": {"filled_shells": {"Ag 4d": {"electrons_per_atom": 10.0, "centre_eV": -0.97, "lower_mark_eV": -1.8, "upper_mark_eV": -0.1}, "Al 3p": {"electrons_per_atom": 0.7, "centre_eV": -4.17, "lower_mark_eV": -6.2, "upper_mark_eV": -2.0}, "O 2p": {"electrons_per_atom": 5.2, "centre_eV": -3.07, "lower_mark_eV": -6.0, "upper_mark_eV": -1.0}}, "shares_within_0.3_eV_of_the_valence_band_top_percent": {"O 2p": 55, "Ag 4d": 42, "Al 3p": 1, "the rest": 2}, "shares_within_0.3_eV_of_the_conduction_band_bottom_percent": {"O 2p": 10, "Al 3p": 7, "Ag 4d": 1, "the rest": 82}, "shares_of_the_highest_filled_state_percent": {"O 2p": 60, "Ag 4d": 38, "Al 3p": 2, "the rest": 1}, "shares_of_the_lowest_empty_state_percent": {"O 2p": 7, "Al 3p": 3, "Ag 4d": 1, "the rest": 90}}, "ground_state": {"method": "r²SCAN", "program": "our DFT code", "energy_above_hull_meV_per_atom": 44, "magnetic_order": "none"}, "notes_on_the_results": {"notes": ["The rest of the states lies in shells that aren't named, such as most elements' outer s, or in no orbital, as between the atoms. At the conduction-band bottom it is so large that the named shells are a poor description. Most metals' empty p shells aren't projected on, so their neighbours' counts and shares take in part of that weight."]}, "run_times": {"this_property": ["Our DFT code, r²SCAN single point with density of states (58 atoms, 75 k-points, 432-point k-mesh for the density of states): 2.6 min on 16 vCPUs (Intel Xeon)."]}}